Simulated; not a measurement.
{"formula": "K2Ca4Si8O21", "space_group": "P-1", "property": "band gap under pressure", "method": {"name": "r²SCAN, from cells of slightly less and more volume with the shape and atoms relaxed, at 0 K", "program": "dft", "known_error": "In our tests of r²SCAN on nine mostly stiff crystals without moments, the gap's dE/d ln V was on average 1.0 eV from the measured one and its dE/dP 7 meV per GPa, though a soft crystal's error per GPa can be many times that."}, "notes": ["The remaining notes are on the crystal's structure and ground state.", "The gap in r²SCAN is typically 20 to 30% too narrow, by our tests."], "structure": {"cell": {"a": 6.804, "b": 7.098, "c": 11.222, "alpha": 96.68, "beta": 105.39, "gamma": 109.23}, "sites": [["K", "2i", 0.2399, 0.7107, 0.932], ["Ca", "2i", 0.1312, 0.2674, 0.4595], ["Ca", "2i", 0.1614, 0.7837, 0.3169], ["Si", "2i", 0.1643, 0.2011, 0.9713], ["Si", "2i", 0.3251, 0.0969, 0.7548], ["Si", "2i", 0.3707, 0.4715, 0.2432], ["Si", "2i", 0.4009, 0.7592, 0.6127], ["O", "1a", 0, 0, 0], ["O", "2i", 0.033, 0.3154, 0.8922], ["O", "2i", 0.1116, 0.0882, 0.6487], ["O", "2i", 0.1548, 0.4126, 0.2818], ["O", "2i", 0.1724, 0.6911, 0.5022], ["O", "2i", 0.3135, 0.1212, 0.8996], ["O", "2i", 0.348, 0.3463, 0.1057], ["O", "2i", 0.3763, 0.1239, 0.4138], ["O", "2i", 0.3826, 0.8919, 0.7382], ["O", "2i", 0.414, 0.5426, 0.6532], ["O", "2i", 0.4499, 0.7173, 0.2411]], "relaxed_in": "r²SCAN", "starting_structure": "a measured one from the Crystallography Open Database"}, "values": {"gap_slope_with_pressure_meV_per_GPa": 49.0, "gap_slope_with_log_volume_eV": -3.49, "least_direct_gap_slope_with_log_volume_eV": -3.72, "hydrostatic_bulk_modulus_GPa": 71.2}, "ground_state": {"method": "r²SCAN", "program": "dft", "energy_above_hull_meV_per_atom": 0, "band_gap_eV": 5.29, "magnetic_order": "none"}, "notes_on_the_results": {"notes": ["With 2% less and more volume (steps of 0.02 in ln V), and the shape and atoms relaxed, the pressure changes by +1.48 and −1.37 GPa, which is a bulk modulus of 71.2 GPa. Each 1% of volume changes a by 0.34%, b by 0.41% and c by 0.23%, and the angles too.", "The r²SCAN gap changes by +69 meV when squeezed and by −71 meV when stretched, so dE/d ln V is −3.49 eV and dE/dP is 49.0 meV per GPa.", "The least direct gap changes by +74 meV when squeezed and by −75 meV when stretched, so its dE/d ln V is −3.72 eV and its dE/dP is 52.2 meV per GPa."]}, "run_times": {"this_property": ["r²SCAN relaxation in a fixed cell, 9 runs (35 atoms, 90 k-points): from 26 s (3 steps) to 52 s (7 steps) on 16 vCPUs (AMD EPYC), summing to 6.1 min.", "r²SCAN single point with band energies, 3 runs (35 atoms, 24 k-points): from 10 s (bands at 38 k-points) to 13 s (bands at 46 k-points) on 16 vCPUs (AMD EPYC), summing to 35 s.", "Together these used 1.8 vCPU-hours."]}}